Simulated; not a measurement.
{"material": "Ti₃Pd₅ on Si(001)", "family": "metallic compounds on silicon and germanium", "design": {"semiconductor": "Si", "face": "(001)", "contact": "Ti3Pd5"}, "name": "Ti₃Pd₅ on Si(001)", "semiconductor": "Si", "semiconductor_face": "(001)", "contact": "Ti3Pd5", "contact_structure": "relaxed from COD 1522190", "contact_space_group": "P4/mmm", "spin": "none, so any magnetic order is left out", "terminating_element": null, "segregated_element": null, "method": "Periodic cells of alternating semiconductor and contact, each with two interfaces and its own orientation of the contact, which takes the strain. The learned potential PET-MAD chose each cell's endings and arrangement. Our DFT code then relaxed all but the semiconductor's middle in r²SCAN (PAW, 480 eV). A barrier joins r²SCAN's Fermi level to the bulk's HSE06 band edges through the electrostatic potential in that middle, with spin–orbit coupling in the valence edge. It and the interface energy are means of the cell's two interfaces. The interface energy is against the bulk semiconductor and the strained contact, whose strain energy is the learned potential's, at the chemical potentials given, which are in the middle of any range that is left free, and against the pure element for any added atoms. That with no reservoir has each cell at the potentials that favour it least, of those that the two crystals allow. A relaxation has settled once its forces are under 0.12 eV/Å and the next step promises under 0.03 eV, or once they are under 0.35 eV/Å and two steps have gained under 0.03 eV.", "check_against_measurements": {"summary": "This method failed its comparison with measurements on such contacts. Against published barriers of 12 compound contacts on Si and Ge, half of them sputtered nitrides and most with one reading, it was 0.30 eV off (root mean square). The difference between two contacts was 0.36 eV off, which is worse than the 0.26 eV of predicting none, and had the right sign in only 7 of 18 pairs that differ by 0.2 eV or more. Three of the nitrides, including the worst miss, had an amorphous layer at the interface, which the calculation lacks, but it fails without them too. SiGe and interface energies are unchecked. So these values are this method's, and aren't known to be a real contact's.", "properties": {}}, "notes": ["every interface is clean and at 0 K; the search lets the outer 3 to 4 Å of each crystal mix, which for a reactive metal can take up most or all of the contact, as that may be only 11 Å thick", "the search is short and can miss the lowest arrangement, and the barriers have no image lowering or band bending", "the k-mesh is shifted to leave out the zone's centre, so states at a band's very edge aren't sampled; a negative barrier means that the Fermi level lies in the band, and its size is rough", "VASP supplied the band edges' small steps from the k-mesh to the true extrema, and the spin–orbit shift"], "caution": "Some of these results are doubtful; see the notes after them.", "electron_barrier_eV": 0.45, "hole_barrier_eV": 0.67, "hse06_band_gap_eV": 1.12, "interface_energy_J_per_m2": -0.1, "interface_energy_with_no_reservoir_J_per_m2": 0.74, "values_are": "means over the cells", "cells_without_a_result": 0, "barrier_standard_error_eV": 0.29, "barrier_standard_error_is": "from the difference between a cell's two interfaces", "chemical_potentials_against_the_elements_eV": {"Si": 0.0, "Ti": -0.86, "Pd": -0.51}, "cells": [{"contact_face": "(001)", "contact_strains_percent": [5.0, 5.0], "area_angstrom2": 59.2, "formula": "Pd47Si69Ti21", "electron_barrier_eV": 0.45, "hole_barrier_eV": 0.67, "interface_energy_J_per_m2": -0.1, "rough_electron_barriers_at_the_semiconductors_upper_and_lower_faces_from_the_field_in_its_middle_eV": [0.74, 0.16], "depth_of_the_deepest_atom_whose_bonding_differs_from_the_bulks_angstrom": 4.1, "k_mesh": [4, 4, 1], "largest_force_eV_per_angstrom": 0.09, "relaxation_settled": true, "thickest_mixed_layer_angstrom": 3.2, "contact_atoms": 68, "contact_atoms_over_3.6_angstrom_from_the_semiconductors": 36, "structure_from_the_learned_potential": {"lattice_angstrom": [[7.693, 0.0, 0.0], [0.0, 7.693, 0.0], [1.817, -1.262, 40.615]], "species": ["Ti", "Ti", "Ti", "Ti", "Ti", "Pd", "Pd", "Pd", "Pd", "Pd", "Si", "Pd", "Si", "Pd", "Pd", "Pd", "Si", "Si", "Pd", "Ti", "Pd", "Si", "Si", "Si", "Si", "Si", "Si", "Si", "Si", "Si", "Si", "Si", "Si", "Si", "Si", "Si", "Si", "Si", "Si", "Si", "Si", "Si", "Si", "Si", "Si", "Si", "Si", "Si", "Si", "Si", "Si", "Si", "Si", "Si", "Si", "Si", "Si", "Si", "Si", "Si", "Si", "Si", "Si", "Si", "Si", "Si", "Si", "Si", "Si", "Si", "Si", "Si", "Si", "Si", "Si", "Si", "Si", "Si", "Si", "Si", "Si", "Pd", "Pd", "Pd", "Si", "Pd", "Pd", "Pd", "Pd", "Si", "Si", "Si", "Pd", "Pd", "Pd", "Pd", "Si", "Ti", "Ti", "Ti", "Ti", "Ti", "Pd", "Pd", "Pd", "Pd", "Pd", "Pd", "Pd", "Pd", "Pd", "Pd", "Ti", "Ti", "Ti", "Ti", "Ti", "Pd", "Pd", "Pd", "Pd", "Pd", "Ti", "Ti", "Ti", "Ti", "Ti", "Pd", "Pd", "Pd", "Pd", "Pd", "Pd", "Pd", "Pd", "Pd", "Pd"], "cartesian_positions_angstrom": [[6.49, 4.507, -14.255], [0.263, 1.403, -14.343], [4.991, -0.02, -14.194], [3.441, 3.111, -14.085], [1.904, 6.174, -14.046], [0.821, 3.28, -12.835], [7.025, 6.793, -12.764], [4.47, 5.561, -12.696], [5.765, 2.255, -12.702], [3.135, 0.946, -12.534], [0.891, 0.622, -11.848], [2.994, 3.61, -11.465], [7.113, 4.706, -11.564], [1.627, 6.069, -11.302], [5.294, 0.011, -10.805], [7.628, 2.245, -10.446], [3.86, 5.781, -10.382], [3.805, 1.77, -10.289], [5.328, 3.805, -10.133], [0.046, 7.538, -9.248], [0.092, 4.711, -9.242], [1.834, 2.012, -8.999], [5.84, 1.767, -8.894], [5.755, 5.917, -8.882], [2.115, 5.849, -8.794], [5.741, 3.819, -7.553], [1.962, 0.119, -7.502], [1.937, 3.847, -7.498], [5.781, 7.692, -7.36], [3.854, 3.84, -6.13], [3.836, 0.023, -6.09], [-0.012, 3.847, -6.157], [0.051, -0.01, -6.094], [3.846, 5.77, -4.76], [3.846, 1.923, -4.76], [0.0, 5.77, -4.76], [0.0, 1.923, -4.76], [5.77, 1.923, -3.4], [5.77, 5.77, -3.4], [1.923, 1.923, -3.4], [1.923, 5.77, -3.4], [5.77, 3.846, -2.04], [5.77, 7.693, -2.04], [1.923, 3.846, -2.04], [1.923, 7.693, -2.04], [0.0, 0.0, -0.68], [0.0, 3.846, -0.68], [3.846, 0.0, -0.68], [3.846, 3.846, -0.68], [0.0, 1.923, 0.68], [0.0, 5.77, 0.68], [3.846, 1.923, 0.68], [3.846, 5.77, 0.68], [1.923, 5.77, 2.04], [1.923, 1.923, 2.04], [5.77, 5.77, 2.04], [5.77, 1.923, 2.04], [1.923, 7.693, 3.4], [1.923, 3.846, 3.4], [5.77, 7.693, 3.4], [5.77, 3.846, 3.4], [3.846, 3.846, 4.76], [3.846, 0.0, 4.76], [0.0, 3.846, 4.76], [0.0, 0.0, 4.76], [3.857, 5.773, 6.086], [3.852, 1.918, 6.166], [7.668, 5.777, 6.077], [7.69, 1.91, 6.174], [1.909, 5.836, 7.365], [5.769, 5.744, 7.456], [1.928, 1.924, 7.565], [5.766, 1.862, 7.579], [1.897, 3.966, 8.76], [5.842, 3.856, 8.86], [5.75, 7.574, 8.928], [1.923, -0.05, 8.899], [3.823, 4.525, 10.013], [0.05, 6.998, 10.186], [0.113, 4.519, 10.2], [3.755, 6.966, 10.248], [0.576, 1.766, 10.907], [5.78, 3.643, 11.303], [5.756, 0.236, 11.406], [2.62, 3.087, 11.531], [3.012, 0.722, 12.083], [3.471, 5.32, 12.389], [0.636, 4.101, 12.605], [0.503, 6.962, 12.644], [6.008, 5.804, 12.683], [4.913, 1.939, 12.91], [1.094, 1.693, 13.217], [2.979, 2.959, 14.028], [4.542, 7.224, 14.106], [5.805, 3.885, 14.088], [6.79, 1.103, 14.155], [1.694, 5.59, 14.203], [2.103, 0.319, 15.395], [6.816, 6.389, 15.423], [0.448, 3.282, 15.493], [3.806, 4.999, 15.592], [4.97, 1.873, 15.764], [6.015, 4.195, 16.778], [2.7, 2.628, 16.763], [7.538, 0.986, 16.772], [4.55, 7.209, 16.813], [1.376, 5.584, 16.679], [3.691, 4.82, 18.256], [0.483, 3.334, 18.278], [5.202, 1.917, 18.319], [2.196, 0.24, 18.171], [6.804, 6.413, 18.242], [5.969, 4.16, 19.53], [2.84, 2.553, 19.476], [7.553, 1.03, 19.43], [4.469, 7.153, 19.443], [1.382, 5.665, 19.361], [3.441, 4.975, 20.987], [0.687, 3.659, 20.985], [5.212, 1.514, 21.005], [2.148, 0.07, 20.934], [6.961, 6.457, 20.975], [5.999, 4.08, 22.518], [2.963, 2.634, 22.484], [7.531, 1.033, 22.474], [4.474, 7.16, 22.529], [1.382, 5.679, 22.561], [3.764, 4.958, 23.721], [0.601, 3.244, 23.689], [5.204, 1.781, 23.712], [2.188, 0.374, 23.681], [6.746, 6.378, 23.717], [5.964, 4.074, 25.226], [3.016, 2.742, 25.202], [7.462, 0.998, 25.183], [4.475, 7.205, 25.302], [1.423, 5.528, 25.159]]}, "structure_relaxed_in_r2scan": {"lattice_angstrom": [[7.693, 0.0, 0.0], [0.0, 7.693, 0.0], [1.846, -1.316, 40.632]], "species": ["Ti", "Ti", "Ti", "Ti", "Ti", "Pd", "Pd", "Pd", "Pd", "Pd", "Si", "Pd", "Si", "Pd", "Pd", "Pd", "Si", "Si", "Pd", "Ti", "Pd", "Si", "Si", "Si", "Si", "Si", "Si", "Si", "Si", "Si", "Si", "Si", "Si", "Si", "Si", "Si", "Si", "Si", "Si", "Si", "Si", "Si", "Si", "Si", "Si", "Si", "Si", "Si", "Si", "Si", "Si", "Si", "Si", "Si", "Si", "Si", "Si", "Si", "Si", "Si", "Si", "Si", "Si", "Si", "Si", "Si", "Si", "Si", "Si", "Si", "Si", "Si", "Si", "Si", "Si", "Si", "Si", "Si", "Si", "Si", "Si", "Pd", "Pd", "Pd", "Si", "Pd", "Pd", "Pd", "Pd", "Si", "Si", "Si", "Pd", "Pd", "Pd", "Pd", "Si", "Ti", "Ti", "Ti", "Ti", "Ti", "Pd", "Pd", "Pd", "Pd", "Pd", "Pd", "Pd", "Pd", "Pd", "Pd", "Ti", "Ti", "Ti", "Ti", "Ti", "Pd", "Pd", "Pd", "Pd", "Pd", "Ti", "Ti", "Ti", "Ti", "Ti", "Pd", "Pd", "Pd", "Pd", "Pd", "Pd", "Pd", "Pd", "Pd", "Pd"], "cartesian_positions_angstrom": [[6.418, 4.674, -14.264], [0.255, 1.587, -14.285], [4.991, 0.107, -14.218], [3.412, 3.268, -14.132], [1.867, 6.257, -14.103], [0.772, 3.538, -12.83], [7.012, 6.856, -12.738], [4.318, 5.787, -12.735], [5.66, 2.617, -12.691], [3.158, 1.063, -12.58], [0.955, 0.624, -11.909], [3.061, 3.646, -11.561], [6.968, 4.797, -11.543], [1.667, 6.081, -11.342], [5.244, 0.088, -10.82], [7.614, 2.224, -10.533], [3.855, 5.825, -10.369], [3.734, 1.806, -10.288], [5.29, 3.803, -10.035], [0.07, 7.496, -9.392], [0.075, 4.673, -9.266], [1.77, 2.018, -9.012], [5.84, 1.737, -8.949], [5.756, 5.933, -8.9], [2.08, 5.86, -8.814], [5.764, 3.814, -7.539], [1.935, 0.123, -7.506], [1.933, 3.842, -7.506], [5.779, 7.697, -7.376], [3.862, 3.838, -6.14], [3.82, 0.024, -6.108], [-0.001, 3.84, -6.147], [0.036, -0.004, -6.091], [3.846, 5.77, -4.76], [3.846, 1.923, -4.76], [0.0, 5.77, -4.76], [0.0, 1.923, -4.76], [5.77, 1.923, -3.4], [5.77, 5.77, -3.4], [1.923, 1.923, -3.4], [1.923, 5.77, -3.4], [5.77, 3.846, -2.04], [5.77, 7.693, -2.04], [1.923, 3.846, -2.04], [1.923, 7.693, -2.04], [0.0, 0.0, -0.68], [0.0, 3.846, -0.68], [3.846, 0.0, -0.68], [3.846, 3.846, -0.68], [0.0, 1.923, 0.68], [0.0, 5.77, 0.68], [3.846, 1.923, 0.68], [3.846, 5.77, 0.68], [1.923, 5.77, 2.04], [1.923, 1.923, 2.04], [5.77, 5.77, 2.04], [5.77, 1.923, 2.04], [1.923, 7.693, 3.4], [1.923, 3.846, 3.4], [5.77, 7.693, 3.4], [5.77, 3.846, 3.4], [3.846, 3.846, 4.76], [3.846, 0.0, 4.76], [0.0, 3.846, 4.76], [0.0, 0.0, 4.76], [3.874, 5.773, 6.082], [3.867, 1.922, 6.168], [7.657, 5.78, 6.074], [7.676, 1.911, 6.187], [1.912, 5.831, 7.328], [5.772, 5.75, 7.473], [1.938, 1.926, 7.556], [5.761, 1.87, 7.618], [1.897, 3.98, 8.754], [5.851, 3.875, 8.887], [5.732, 7.57, 8.958], [1.922, -0.066, 8.863], [3.81, 4.535, 10.037], [0.061, 7.042, 10.197], [0.134, 4.57, 10.212], [3.729, 7.007, 10.259], [0.464, 1.876, 11.064], [5.782, 3.712, 11.327], [5.741, 0.264, 11.453], [2.506, 3.16, 11.562], [3.031, 0.828, 12.106], [3.465, 5.404, 12.34], [0.628, 4.228, 12.709], [0.565, 7.057, 12.654], [6.096, 5.875, 12.704], [4.914, 2.032, 12.917], [1.132, 1.755, 13.312], [2.997, 3.059, 14.056], [4.547, 7.22, 14.128], [5.755, 4.006, 14.128], [6.773, 1.165, 14.14], [1.746, 5.722, 14.227], [2.032, 0.418, 15.423], [6.794, 6.434, 15.458], [0.462, 3.352, 15.531], [3.798, 5.05, 15.662], [4.942, 1.924, 15.761], [5.996, 4.192, 16.815], [2.707, 2.709, 16.789], [7.465, 1.103, 16.8], [4.535, 7.273, 16.841], [1.382, 5.683, 16.688], [3.667, 4.905, 18.3], [0.523, 3.439, 18.307], [5.126, 1.988, 18.352], [2.153, 0.33, 18.204], [6.794, 6.454, 18.244], [5.963, 4.236, 19.508], [2.806, 2.63, 19.502], [7.52, 1.1, 19.416], [4.44, 7.23, 19.466], [1.368, 5.765, 19.428], [3.45, 5.036, 21.014], [0.575, 3.728, 21.012], [5.3, 1.541, 21.026], [2.171, 0.193, 20.957], [6.891, 6.575, 20.98], [5.966, 4.158, 22.543], [2.965, 2.684, 22.513], [7.545, 1.108, 22.511], [4.462, 7.223, 22.56], [1.366, 5.741, 22.557], [3.728, 4.998, 23.717], [0.588, 3.336, 23.702], [5.234, 1.862, 23.724], [2.184, 0.402, 23.699], [6.747, 6.452, 23.721], [5.966, 4.172, 25.2], [2.983, 2.761, 25.188], [7.526, 1.04, 25.19], [4.438, 7.257, 25.298], [1.417, 5.64, 25.182]]}}], "notes_on_the_results": {"notes": ["in its cell the two crystals have mixed, so the interface isn't abrupt: the barrier there is that of the mixed layer found, and not of the contact's own crystal and face, and the interface energy includes the heat of that reaction, as far as this thin cell and short search let it go", "the search could add or remove atoms at the chemical potentials given, as if from a reservoir, and the interface energy includes what that gained; had the two crystals been their only source, with pure elements left over, the same cells would give 0.74 J/m², or less if those elements reacted in turn"]}, "run_times": ["structure search with the learned potential PET-MAD (137 atoms): 522 s on 16 vCPUs (Intel Xeon).", "r²SCAN relaxation in our DFT code (137 atoms): 275 s on 16 vCPUs (AMD EPYC).", "r²SCAN single point in our DFT code (137 atoms): 1,134 s on 16 vCPUs (Intel Xeon)."]}